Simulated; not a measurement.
{"formula": "HfSnSi2O7", "space_group": "C2", "property": "refractive index and optical absorption", "method": {"name": "r²SCAN by independent particles, moved to HSE06's gap, without excitons, local fields, phonons or spin–orbit coupling", "program": "dft", "known_error": "In our tests on 54 crystals with direct gaps over 1.2 eV, it missed the refractive index measured below the gap by 3% on average, while Abbe numbers were about a quarter too high, and absorption near the edge was often only half the measured."}, "notes": ["Coordinates of k are in the reciprocal axes of the conventional cell.", "The remaining notes are on the crystal's structure and ground state.", "The gap in r²SCAN is typically 20 to 30% too narrow, by our tests."], "values": {"refractive_index_at_long_wavelengths": 1.93, "electronic_permittivity": 3.74, "refractive_index_at_589_nm": 1.98, "refractive_index_at_589_nm_by_polarisation": {"at 22° from c": 1.94, "along b": 1.98, "at 11° from a": 2.02}, "birefringence_at_long_wavelengths": 0.074, "birefringence_at_589_nm": 0.082, "abbe_number": 29, "onset_of_direct_absorption_at_1_per_μm_eV": 4.18, "onset_above_band_gap_eV": 0.02, "onset_of_direct_absorption_at_10_per_μm_eV": 4.68, "direct_absorption_at_589_nm_per_μm": 0, "efficiency_of_an_ideal_solar_cell_0.5_μm_thick_by_direct_absorption_percent": 0.0}, "structure": {"cell": {"a": 7.013, "b": 8.667, "c": 4.661, "beta": 100.49}, "sites": [["Hf", "2a", 0, 0, 0], ["Sn", "2a", 0, 0.3931, 0], ["Si", "4c", 0.2111, 0.6812, 0.428], ["O", "2b", 0, 0.6268, 0.5], ["O", "4c", 0.1373, 0.1926, 0.2632], ["O", "4c", 0.1808, 0.8404, 0.2381], ["O", "4c", 0.2081, 0.0447, 0.7575]], "relaxed_in": "r²SCAN", "starting_structure": "a calculated one from the Open Quantum Materials Database"}, "ground_state": {"method": "r²SCAN", "program": "dft", "energy_above_hull_meV_per_atom": 97, "magnetic_order": "none"}, "notes_on_the_results": {"notes": ["Every transition is moved up by 0.74 eV, which makes the least direct gap 4.16 eV, as in HSE06. That is also its band gap.", "The transition across r²SCAN's least direct gap, at the zone-boundary point k = (0, 0, 0.5), is weak: its Kane energy 2|p|²/m is 0.98 eV, as a mean over polarisations. The first transition at that point whose mean Kane energy is 1 eV or more lies 2.56 eV higher.", "Some polarisation reaches 1 per μm at 4.16 eV, and at 5.05 eV all of them do, a spread of 0.89 eV. The first polarisation lies at 4° from c and the last along b, 90° apart.", "Up to 11 eV, the mean ε₂, smoothed by 0.1 eV, has peaks of 2.6 at 5.3 eV, 3.9 at 7.8 eV and 3.8 at 9.0 eV.", "The onsets share the error of HSE06's gap. In our tests on crystals other than halides to which it gave 4 to 6 eV, HSE06 missed 14 measured band gaps by 0.4 eV on average, nearly always too narrow, and 28 edges of absorption by as much, either way."]}, "run_times": {"this_property": ["HSE06 single point with band energies (11 atoms, 36 k-points, bands at 3 k-points): 18 s on 16 vCPUs (AMD EPYC).", "r²SCAN single point with independent-particle optics, 2 runs (11 atoms, 120 k-points): 16 s (1 k-point for the optics, 23 empty bands) and 3.3 min (37 empty bands, k·p interpolation between the k-points) on 4 vCPUs (AMD EPYC).", "Together these used 19 vCPU-minutes."]}}